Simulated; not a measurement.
{"material": "amorphous SiO₂/largely crystalline HfO₂ with an oxide layer of 75% Sc and 25% Ag", "family": "dipole layers between amorphous silica and largely crystalline hafnia", "design": {"dopant": "Sc", "codopant": "Ag", "share": 25}, "added_cations_1e14_per_cm2": {"Ag": 1.81, "Sc": 5.44}, "method": "Learned potentials made this structure. NEP89 quenched the two films, and PET-MAD relaxed them, and then, with every mass set to 25 u, melted the middle of the stack at 5000 K, held it at 3200 K for 4.5 ps, cooled it to 1400 K in 9 ps and then to 100 K, and relaxed it. r²SCAN at 500 eV (PAW, Γ point, dipole correction) then relaxed it for up to 12 steps, towards 0.12 eV/Å. Atoms tagged 0 stayed where the potentials put them, and those tagged 2 moved as one body. The undoped stacks' and crystalline oxides' values were calculated beforehand in the DFT code, with the same PAW files. A threshold shift is the vacuum step of a blank, which is the same stack with a layer of HfO₂, less this stack's.", "check_against_measurements": "This method missed its check: for six elements, differences between mean shifts were 0.32 V off, where 0.25 was allowed and predicting no change gives 0.44. That supports a large change's direction, and not its size. The other quantities are unchecked. No measured shift was compared for Ag. Measured with Sc alone, in other stacks: −0.05 V for a whole film of its oxide, with fixed charge taken out (Adachi et al., ECS Transactions 11(4), 157, 2007).", "limits": "There is no silicon channel, gate metal or fixed charge, and the layer was put at the interface by hand. The potentials have no explicit long-range electrostatics. PET-MAD's energies favour large dipoles more than r²SCAN's do, so it probably exaggerates differences between layers. The slab's free faces can set its gap. The melt's height is fixed by an assumed volume for each oxide, which the added thickness mostly repeats.", "note": "This is one small glass. Its step scatters from glass to glass by 0.6 to 1.2 V, depending on the layer, so only the mean of many is a prediction. A state's shares are as the DFT code divides it among the atoms, and another division would give other shares.", "zero_of_the_shifts": "The blank only adds HfO₂ to HfO₂, which should shift nothing, yet its vacuum step lies 0.26 ± 0.05 V from that of the stack with no layer, for an unknown cause. So the zero of these shifts is unsure by about that much, and those from the blank were mostly more negative than the measured ones.", "threshold_shift_of_all_cells_V": {"mean": -0.388, "standard_error": 0.074, "cells": 125, "mean_from_the_stack_with_no_layer": -0.122}, "r2SCAN": {"vacuum_step_hafnia_less_silica_eV": 0.262, "slab_gap_eV": 2.998, "highest_filled_state_shares": {"Si": 0.01, "O": 0.52, "Hf": 0.02, "Sc": 0.02, "Ag": 0.44}, "lowest_empty_state_shares": {"Si": 0.02, "O": 0.38, "Hf": 0.03, "Sc": 0.12, "Ag": 0.45}, "threshold_shift_V": -0.658, "largest_force_left_eV_per_angstrom": 0.118, "dopants": {"Ag": {"effective_coordination_number": 3.65, "oxygen_bond_angstrom": 2.346, "share_of_its_oxygens_on_Si": 0.57, "share_of_its_oxygens_on_Hf": 0.57}, "Sc": {"effective_coordination_number": 4.51, "oxygen_bond_angstrom": 2.065, "share_of_its_oxygens_on_Si": 0.43, "share_of_its_oxygens_on_Hf": 0.61}}, "Si_O_Si_bridges": 41, "oxygens_on_one_Si": 14, "O_O_bonds": 0}, "structure_from_the_learned_potentials": {"cell_angstrom": [10.5, 10.5, 30.0], "elements": "Si O O Si Si Si Si O O Si Si O Si O O O O O O Si O O Si O O O O Si O Si O Si O O O O O O Si O O O Si O Si O Si Si O Si O Si Si O O Si O O O O O O O Si O Si O O O O O O O O O O Hf O O O O O O Hf Hf O Hf Hf Hf Hf O Hf O O Hf Hf Hf O O O O O O Hf Hf O O O O O O O Hf O O Hf O O O O O Hf O Hf O O O O O O O Hf O Hf O Hf Hf O O O Hf O Hf Hf O O Sc Ag O Sc O O O O Sc O Sc Ag O Sc O Sc", "tags": "111001111100101010001101100110101000101010111000011100101001101101110101111211211211111112111211211121221121112122111221211122121221121121112211111111111111111111", "positions_angstrom": [[4.684, 0.718, 11.266], [4.134, 4.488, 10.881], [3.877, 7.763, 12.627], [3.596, 3.694, 6.797], [5.059, 10.08, 8.617], [7.532, 1.604, 12.48], [4.216, 4.442, 12.489], [8.778, 0.873, 11.754], [2.055, 9.288, 13.975], [2.52, 7.857, 13.484], [6.963, 6.134, 8.384], [6.933, 4.547, 8.675], [9.404, 9.97, 11.213], [4.485, 0.013, 5.407], [6.212, 0.921, 11.822], [4.47, 0.942, 7.921], [2.564, 2.038, 14.487], [0.477, 1.61, 8.064], [4.698, 9.013, 7.469], [1.615, 8.083, 7.256], [4.669, 3.064, 13.177], [10.36, 5.919, 9.499], [4.222, 6.594, 6.75], [0.566, 4.578, 11.702], [9.086, 3.825, 10.17], [10.227, 4.294, 7.406], [6.672, 10.283, 8.784], [5.301, 7.271, 13.197], [5.887, 5.521, 16.794], [5.058, 1.201, 6.404], [8.135, 6.525, 15.721], [3.952, 9.093, 6.005], [10.168, 10.465, 9.898], [4.401, 7.62, 5.469], [2.312, 8.982, 6.047], [0.42, 6.954, 7.184], [0.756, 8.426, 19.698], [8.428, 6.353, 7.682], [4.58, 3.312, 9.831], [5.656, 6.439, 7.492], [10.267, 9.295, 12.378], [4.059, 3.789, 8.345], [3.998, 1.692, 13.878], [3.97, 1.934, 10.428], [7.605, 3.411, 9.57], [4.502, 2.638, 5.953], [7.608, 0.792, 7.885], [0.862, 3.185, 7.881], [8.03, 2.126, 8.756], [7.557, 7.519, 11.224], [1.35, 7.015, 12.644], [0.103, 4.462, 10.176], [9.959, 5.845, 7.922], [2.048, 3.235, 6.781], [8.321, 8.845, 10.763], [10.395, 0.1, 8.318], [6.969, 6.834, 9.866], [1.39, 3.783, 9.308], [3.802, 5.15, 6.149], [6.33, 7.955, 12.188], [4.567, 9.975, 10.174], [8.996, 0.065, 7.456], [0.421, 7.71, 15.358], [7.46, 5.192, 16.325], [0.916, 9.347, 8.057], [1.277, 5.373, 12.891], [6.154, 3.019, 10.215], [8.427, 6.537, 12.264], [6.688, 1.162, 6.568], [2.789, 4.856, 13.084], [2.917, 7.122, 7.665], [0.383, 5.263, 14.221], [7.588, 7.227, 18.421], [3.298, 5.24, 16.652], [6.494, 1.82, 19.964], [6.602, 0.246, 24.593], [9.628, 7.405, 18.829], [8.354, 1.514, 17.385], [8.532, 6.022, 22.953], [0.094, 6.071, 17.606], [0.768, 3.945, 16.437], [9.796, 3.982, 22.212], [3.734, 4.922, 19.508], [6.739, 10.228, 19.884], [2.391, 1.399, 19.164], [8.55, 8.948, 14.5], [7.44, 2.961, 18.66], [2.813, 8.55, 19.258], [0.041, 2.377, 21.283], [5.13, 5.822, 23.463], [9.04, 7.594, 20.837], [5.402, 2.331, 21.677], [3.142, 10.31, 20.39], [3.443, 9.413, 23.421], [1.324, 5.954, 16.061], [10.196, 5.91, 21.724], [7.469, 7.6, 22.247], [2.242, 7.604, 17.326], [6.246, 4.542, 19.192], [6.612, 10.048, 16.413], [6.515, 4.823, 24.437], [7.63, 3.226, 12.303], [0.235, 7.523, 22.717], [5.362, 9.864, 23.403], [7.879, 8.502, 16.224], [6.436, 8.366, 20.614], [7.276, 2.688, 22.504], [6.079, 6.1, 21.61], [4.57, 7.438, 18.426], [3.244, 7.672, 20.976], [1.854, 2.485, 22.338], [3.767, 2.338, 20.441], [2.607, 0.557, 22.166], [5.928, 7.892, 23.573], [7.446, 4.152, 15.032], [1.749, 9.174, 15.994], [5.228, 10.158, 18.678], [6.248, 0.278, 21.786], [4.488, 4.109, 22.44], [9.453, 8.963, 17.39], [3.376, 6.553, 23.965], [2.854, 4.205, 21.143], [8.777, 10.124, 19.77], [4.518, 4.094, 17.843], [8.411, 9.279, 22.864], [9.755, 0.814, 22.308], [5.979, 2.694, 17.232], [8.767, 2.409, 24.542], [0.635, 0.366, 16.038], [1.703, 5.648, 21.931], [4.323, 1.299, 22.99], [10.438, 4.059, 18.395], [1.346, 3.467, 19.892], [8.045, 0.938, 23.424], [5.0, 1.246, 15.076], [10.096, 9.38, 21.48], [8.169, 4.065, 23.638], [0.775, 0.71, 20.281], [3.86, 9.088, 16.012], [0.679, 1.98, 18.028], [2.326, 7.681, 22.721], [1.321, 9.612, 22.469], [6.002, 6.578, 19.547], [4.278, 7.086, 16.381], [2.833, 6.93, 14.82], [7.833, 1.402, 14.065], [1.681, 2.153, 16.228], [10.068, 0.45, 14.119], [5.408, 5.566, 12.919], [7.449, 4.886, 13.188], [9.919, 5.512, 19.786], [2.501, 10.27, 17.867], [3.333, 2.378, 17.545], [5.6, 7.417, 14.764], [4.611, 0.146, 16.909], [3.859, 0.598, 12.655], [9.83, 7.785, 13.623], [9.621, 3.187, 14.871], [8.42, 4.414, 17.436], [6.962, 1.48, 15.824], [9.254, 2.863, 19.635], [9.841, 0.429, 18.133]]}, "structure_after_r2SCAN": {"cell_angstrom": [10.5, 10.5, 30.0], "elements": "Si O O Si Si Si Si O O Si Si O Si O O O O O O Si O O Si O O O O Si O Si O Si O O O O O O Si O O O Si O Si O Si Si O Si O Si Si O O Si O O O O O O O Si O Si O O O O O O O O O O Hf O O O O O O Hf Hf O Hf Hf Hf Hf O Hf O O Hf Hf Hf O O O O O O Hf Hf O O O O O O O Hf O O Hf O O O O O Hf O Hf O O O O O O O Hf O Hf O Hf Hf O O O Hf O Hf Hf O O Sc Ag O Sc O O O O Sc O Sc Ag O Sc O Sc", "tags": "111001111100101010001101100110101000101010111000011100101001101101110101111211211211111112111211211121221121112122111221211122121221121121112211111111111111111111", "positions_angstrom": [[4.416, 0.693, 11.224], [4.127, 4.452, 10.921], [3.614, 7.626, 12.729], [3.596, 3.694, 6.797], [5.059, 10.08, 8.617], [7.237, 1.633, 12.408], [4.044, 4.353, 12.53], [8.45, 0.969, 11.564], [1.679, 9.084, 14.012], [2.225, 7.68, 13.535], [6.963, 6.134, 8.384], [6.933, 4.547, 8.675], [9.168, 10.056, 11.194], [4.485, 0.013, 5.407], [5.896, 0.939, 11.836], [4.47, 0.942, 7.921], [2.13, 1.883, 14.474], [0.477, 1.61, 8.064], [4.698, 9.013, 7.469], [1.615, 8.083, 7.256], [4.32, 2.927, 13.2], [10.341, 5.887, 9.503], [4.222, 6.594, 6.75], [0.46, 4.422, 11.687], [9.023, 3.81, 10.183], [10.227, 4.294, 7.406], [6.672, 10.283, 8.784], [5.056, 7.167, 13.278], [5.31, 5.221, 16.712], [5.058, 1.201, 6.404], [7.544, 6.061, 15.448], [3.952, 9.093, 6.005], [10.019, 10.411, 9.876], [4.401, 7.62, 5.469], [2.312, 8.982, 6.047], [0.42, 6.954, 7.184], [0.106, 8.14, 19.652], [8.428, 6.353, 7.682], [4.527, 3.293, 9.836], [5.656, 6.439, 7.492], [10.027, 9.495, 12.421], [4.059, 3.789, 8.345], [3.557, 1.565, 13.822], [3.814, 1.94, 10.359], [7.56, 3.392, 9.568], [4.502, 2.638, 5.953], [7.608, 0.792, 7.885], [0.862, 3.185, 7.881], [8.03, 2.126, 8.756], [7.37, 7.48, 11.283], [1.062, 6.867, 12.65], [0.049, 4.412, 10.16], [9.959, 5.845, 7.922], [2.048, 3.235, 6.781], [8.098, 8.856, 10.896], [10.395, 0.1, 8.318], [6.903, 6.841, 9.857], [1.39, 3.783, 9.308], [3.802, 5.15, 6.149], [6.068, 7.797, 12.211], [4.453, 9.952, 10.125], [8.996, 0.065, 7.456], [-0.032, 7.481, 15.297], [6.873, 4.834, 16.301], [0.916, 9.347, 8.057], [1.067, 5.221, 12.914], [6.1, 2.952, 10.161], [8.255, 6.505, 12.295], [6.688, 1.162, 6.568], [2.613, 4.825, 13.048], [2.917, 7.122, 7.665], [0.147, 4.977, 14.199], [6.952, 6.814, 18.398], [2.74, 4.983, 16.676], [5.884, 1.519, 19.973], [5.949, -0.068, 24.583], [8.956, 7.113, 18.78], [7.778, 1.278, 17.333], [7.879, 5.708, 22.943], [-0.542, 5.814, 17.544], [0.23, 3.689, 16.465], [9.143, 3.668, 22.202], [3.094, 4.548, 19.51], [6.169, 9.925, 19.898], [1.776, 1.056, 19.142], [8.107, 8.679, 14.341], [6.818, 2.644, 18.66], [2.163, 8.23, 19.281], [-0.61, 2.066, 21.271], [4.477, 5.508, 23.453], [8.388, 7.277, 20.815], [4.745, 2.02, 21.678], [2.565, 9.956, 20.387], [2.79, 9.1, 23.411], [0.804, 5.717, 16.101], [9.541, 5.597, 21.711], [6.816, 7.286, 22.237], [1.692, 7.302, 17.323], [5.612, 4.226, 19.145], [6.166, 9.861, 16.22], [5.862, 4.51, 24.427], [7.388, 3.269, 12.396], [-0.418, 7.209, 22.707], [4.709, 9.551, 23.393], [7.239, 8.21, 15.948], [5.818, 8.056, 20.591], [6.623, 2.375, 22.493], [5.447, 5.77, 21.6], [3.961, 7.128, 18.465], [2.604, 7.322, 20.976], [1.201, 2.171, 22.328], [3.104, 1.982, 20.462], [1.954, 0.243, 22.156], [5.275, 7.579, 23.563], [6.876, 3.686, 15.093], [1.301, 8.903, 16.023], [4.786, 9.878, 18.578], [5.595, -0.036, 21.776], [3.835, 3.795, 22.43], [8.732, 8.621, 17.287], [2.723, 6.24, 23.955], [2.18, 3.873, 21.162], [8.194, 9.827, 19.716], [3.902, 3.782, 17.841], [7.758, 8.966, 22.854], [9.102, 0.5, 22.298], [5.367, 2.358, 17.221], [8.114, 2.095, 24.532], [0.157, 0.053, 16.049], [1.05, 5.334, 21.92], [3.67, 0.986, 22.979], [9.822, 3.771, 18.389], [0.695, 3.161, 19.883], [7.392, 0.624, 23.414], [4.546, 1.03, 14.985], [9.451, 9.059, 21.489], [7.516, 3.751, 23.628], [0.236, 0.422, 20.343], [3.406, 8.813, 16.093], [0.077, 1.646, 17.996], [1.673, 7.367, 22.711], [0.668, 9.298, 22.459], [5.381, 6.257, 19.57], [3.786, 6.814, 16.441], [2.427, 6.71, 14.852], [7.457, 1.226, 13.962], [1.139, 1.903, 16.201], [9.408, 0.315, 14.36], [5.205, 5.46, 13.08], [7.275, 4.887, 13.449], [9.336, 5.23, 19.751], [1.908, 9.931, 17.895], [2.732, 2.08, 17.538], [5.293, 7.384, 14.862], [4.235, -0.072, 16.826], [3.472, 0.535, 12.53], [9.641, 7.835, 13.469], [9.207, 3.061, 14.82], [7.809, 4.141, 17.461], [6.475, 1.402, 15.697], [8.63, 2.566, 19.618], [9.205, 0.095, 18.007]]}, "run_times": ["melt and quench of 2 cells with the learned potential PET-MAD, 64 runs (162 atoms): 1,986 to 4,595 s each on 4 vCPUs (AMD EPYC, Intel Xeon).", "r²SCAN relaxation, 125 runs (162 atoms): 136 to 668 s each on 16 vCPUs (AMD EPYC, Intel Xeon).", "HSE06 single point, 4 runs (162 atoms): 524 to 683 s each on 16 vCPUs (AMD EPYC)."]}